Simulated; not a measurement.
{"material": "amorphous Pb₄₆Ga₄₀Te₁₄ oxide", "nominal_atomic_percent": {"Ga": 17.09, "O": 57.26, "Pb": 19.66, "Te": 5.98}, "how_its_cells_were_made": "The learned potential PET-MAD-S 1.6 cooled 6 melts of about 100 atoms (starting temperature 3400 to 3800 K) at 75 to 84 K/ps, with its pressure corrected to DFT's, to 45% of their starting temperature, and then to 300 K in a few ps. VASP, in r²SCAN+rVV10 without spin, then relaxed each glass's atoms and volume at 0 K. Springs kept the hot anions from pairing. So fast a quench leaves more disorder than a real glass has, and the composition may really crystallise or unmix.", "cell": "Number 2 of 6. One cell's values scatter about the glass's.", "atoms_in_the_cell": {"Ga": 16, "O": 55, "Pb": 19, "Te": 6}, "structure": {"method": "A learned potential's quench, last relaxed in r²SCAN+rVV10 by our DFT code.", "cubic_cell_side_angstrom": 11.813, "positions_angstrom": {"Ga": [[0.41, 10.04, 1.43], [0.92, 9.45, 10.1], [6.78, 5.29, 0.47], [7.09, 10.9, 0.93], [11.36, 0.58, 10.42], [9.85, 0.29, 1.47], [6.31, 3.79, 4.77], [4.63, 0.88, 0.11], [10.05, 3.41, 9.17], [4.92, 0.44, 7.29], [9.54, 6.32, 10.69], [7.63, 2.18, 7.16], [6.96, 8.07, 11.25], [7.08, 2.28, 1.98], [2.77, 0.2, 9.38], [9.66, 9.77, 10.94]], "O": [[10.33, 7.34, 5.14], [10.18, 8.18, 8.25], [5.03, 5.23, 11.44], [2.6, 9.97, 4.45], [10.63, 9.41, 0.72], [6.3, 3.8, 1.4], [10.84, 6.05, 0.16], [11.22, 3.43, 10.64], [6.61, 3.53, 6.56], [4.32, 11.78, 10.38], [2.96, 1.52, 3.73], [11.69, 1.65, 4.85], [11.25, 0.82, 0.43], [2.36, 4.74, 11.53], [7.25, 9.98, 2.48], [1.53, 9.78, 0.04], [4.14, 8.97, 2.16], [6.38, 9.8, 11.5], [6.31, 0.82, 0.96], [8.82, 8.05, 10.93], [7.69, 8.93, 7.05], [8.29, 5.07, 11.35], [9.01, 1.46, 6.21], [8.84, 5.56, 6.42], [0.83, 7.64, 10.0], [4.41, 3.86, 4.62], [6.08, 7.34, 9.84], [9.08, 5.81, 3.31], [8.25, 3.08, 8.71], [2.66, 6.75, 5.68], [10.0, 11.12, 3.03], [9.7, 5.4, 9.08], [8.78, 1.62, 2.11], [8.78, 11.2, 0.16], [9.98, 1.28, 9.43], [6.66, 0.74, 7.86], [4.97, 1.26, 5.6], [4.61, 10.5, 6.9], [6.7, 7.08, 1.0], [3.65, 5.23, 7.99], [11.35, 3.23, 7.84], [6.74, 5.53, 4.5], [4.08, 2.58, 11.53], [2.19, 10.29, 9.08], [3.65, 11.62, 1.23], [3.34, 1.14, 7.93], [4.38, 7.83, 7.55], [1.28, 1.14, 10.04], [0.28, 3.21, 2.48], [6.84, 2.33, 3.8], [11.13, 4.5, 4.89], [0.33, 8.93, 2.94], [0.93, 11.5, 2.43], [11.19, 10.52, 10.06], [8.59, 10.31, 9.34]], "Pb": [[10.24, 3.9, 0.79], [1.55, 1.46, 1.35], [5.95, 9.43, 8.5], [7.8, 0.82, 9.94], [9.48, 8.98, 2.63], [11.06, 1.17, 7.07], [7.42, 5.2, 8.22], [1.04, 6.86, 0.2], [11.01, 6.2, 7.18], [6.02, 8.09, 2.92], [11.24, 6.26, 3.43], [1.37, 3.41, 9.42], [4.24, 11.2, 3.45], [0.35, 10.8, 4.41], [2.68, 9.41, 6.87], [3.89, 6.69, 9.82], [2.44, 7.99, 3.42], [8.15, 0.46, 4.34], [3.85, 9.66, 11.79]], "Te": [[4.23, 6.21, 6.5], [8.36, 6.59, 4.89], [0.6, 3.28, 4.33], [3.86, 4.17, 0.69], [9.29, 9.67, 7.65], [3.49, 2.37, 5.33]]}}, "density": {"method": "The volume that VASP's r²SCAN+rVV10 gave after the learned potential's quench.", "known_error": "It was 4% from the measured density (root mean square) in 45 oxide glasses and dense films.", "g_per_cm3": 6.75}, "thermal_conductivity": {"method": "Calculated by the harmonic theory of Allen and Feldman, in r²SCAN+rVV10 without spin, by our plane-wave PAW DFT code. That relaxed the cell's atoms again at its volume, to 0.003 eV/Å, and found its force constants by perturbation theory, at 500 eV and Γ. They were interpolated to 4×4×4 wavevectors, with the long-ranged forces of the Born charges. A mode's diffusivity sums its couplings to the others by the heat flux, and we gave that sum's delta function a Gaussian's standard deviation of 0.82 meV, which is four spacings of the lower half of the modes. The modes have Bose–Einstein statistics, and the structure is frozen at every temperature. Anharmonicity, the long free paths of sound waves, any electrons' heat and a film's interfaces are left out.", "known_error": "It usually reads low, and it failed its check on films. For about 55 bulk oxide glasses at room temperature, it gave a median 0.8 of the measured value, and 0.65 to 1.1 for eight in ten. About a quarter of those were measured as diffusivities, which we multiplied by our own heat capacities. For 19 oxide and nitride films the median was 0.8 too, but that range was 0.5 to 1.6, and it predicted the changes between one laboratory's films no better than assuming none. In–Zn and In–Ga–Zn oxides read 0.45 to 0.75, and no oxide of Hf or Zr could be checked. Other temperatures are nearly unchecked, and the cold values can be much lower still, as Si₃N₄'s was at 100 K.", "at_300_k_w_per_m_k": 0.395, "along_x_y_and_z_at_300_k_w_per_m_k": [0.428, 0.416, 0.34], "by_temperature_w_per_m_k": {"100 K": 0.251, "150 K": 0.31, "200 K": 0.349, "250 K": 0.376, "300 K": 0.395, "400 K": 0.417, "500 K": 0.43, "600 K": 0.437}}, "dielectric_response": {"method": "Perturbation theory in r²SCAN+rVV10 by our DFT code, on a shifted 2×2×2 mesh, with the ions' part from the harmonic modes at Γ. One soft mode can dominate that part in a cell.", "known_error": "These weren't themselves checked against measurements. In 356 oxide cells both constants were a median 2% above those of a method in VASP, whose static constant erred by about 25% against measured oxides. That one was 1.6 to 1.8 times too high for five of nine films with much La or Zr, and only 0.4 to 0.6 of the four highest measured constants, those of Nb₂O₅, SrTa₂O₆, LaLuO₃ and a bismuth borate.", "electronic_dielectric_constant": 4.31, "static_dielectric_constant": 15.4, "mean_born_charges_e": {"Ga": 2.9, "O": -2.18, "Pb": 2.87, "Te": 3.17}}, "run_times": ["r²SCAN+rVV10 relaxation, perturbation theory with a field and Allen–Feldman sums in our DFT code (96 atoms): 810 s on 16 vCPUs (AMD EPYC)."]}